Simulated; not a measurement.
{"formula": "FeRhCu", "space_group": "P4/nmm", "property": "magnetic ground state among collinear orders", "method": {"name": "r²SCAN", "program": "dft", "known_error": "On metals of V to Ni other than oxides and halides in our tests, it told rightly whether a magnet has a net moment or is an antiferromagnet in 82 of 96, made strong magnets' net moments 14% too large on average, and gave moments to 13 of 22 that have no magnetic order. Its competing phases and elements may have used any of our builds. Put on one zero, their energies agreed within 0.13 meV per atom in nine of ten, but about one magnetic run in fifty ended in another state."}, "notes": ["The moments are spins alone, and a site's is that within a sphere whose radius is about 0.4 of its atom's shortest bond.", "Moments that are too large can reverse the polarisation's sign, as they do in iron.", "r²SCAN puts the magnetic metals Cr, Fe and Co too low in energy beside many of their compounds, so one that has been made can seem unstable, most of all where that element is among its competing phases.", "In our tests r²SCAN made most magnetic metals' net moments too large, a few by over half. A weak moment can be several times too large, and even a large one may not be real."], "caution": "Some of these results are doubtful; see the notes after them.", "values": {"magnetic_order": "ferromagnetic", "kind_of_order_is_decided_in_this_method": true, "net_moment_μB_per_formula_unit": 3.92, "magnetisation_T": 1.21, "site_moments_μB": {"Fe": 3.17, "Rh": 0.82, "Cu": 0.06}, "spin_polarisation_at_fermi_level_percent": -50, "list_of_orders": [{"order": "parallel spins", "energy_meV_per_magnetic_atom": 0}, {"order": "spins opposed in none of the Fe–Fe pairs at 2.55 Å, none at 2.95 Å and all at 7.52 Å", "energy_meV_per_magnetic_atom": 17.6}, {"order": "spins opposed in 1/4 of the Fe–Fe pairs at 2.55 Å, half at 2.95 Å and 3/4 at 7.52 Å", "energy_meV_per_magnetic_atom": 181}, {"order": "spins opposed in 1/4 of the Fe–Fe pairs at 2.55 Å, half at 2.95 Å and 1/4 at 7.52 Å", "energy_meV_per_magnetic_atom": 195}, {"order": "spins opposed in all of the Fe–Fe pairs at 2.55 Å, none at 2.95 Å and all at 7.52 Å", "energy_meV_per_magnetic_atom": 339}]}, "structure": {"origin_choice": 2, "cell": {"a": 2.951, "c": 8.697}, "sites": [["Fe", "2c", 0.25, 0.25, 0.0846], ["Rh", "2c", 0.25, 0.25, 0.7508], ["Cu", "2c", 0.25, 0.25, 0.4274]], "relaxed_in": "r²SCAN", "starting_structure": "a calculated one from the Alexandria database"}, "ground_state": {"method": "r²SCAN", "program": "dft", "energy_above_hull_meV_per_atom": 78}, "notes_on_the_results": {"notes": ["By their coarse meshes of k-points, the list's energies can be several meV off.", "The polarisation is averaged over about 0.1 eV, and is negative since it favours the minority spin.", "This is the lowest state found from 11 collinear starts. The list's distances and energies, per Fe, are from rougher runs with fewer k-points, on the structure relaxed from parallel spins. With the two compared states relaxed and with the full k-points, the best other state lies 19.6 meV per Fe higher. The list leaves out further states, from +323 up.", "The ground state leaves out spin–orbit coupling, which is strong on Rh, and can change or remove the moments, and with them the order and any gap."]}}